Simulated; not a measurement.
{"formula": "Zr6RhZn5", "space_group": "Immm", "property": "electric field gradients and quadrupole couplings", "method": {"name": "r²SCAN", "program": "dft", "known_error": "In our tests on 74 crystals, 83 quadrupole couplings of various elements lay typically 10% from the measured ones, and within 25% four times in five, though small ones can be far off."}, "notes": ["The gradients are for atoms at rest. Vzz is the tensor's principal value of largest size. A coupling is the size of eQVzz/h, for the isotope's tabulated quadrupole moment Q (Stone, IAEA, INDC(NDS)-0833, 2021). A site's number counts its element's sites in the structure's order."], "caution": "Some of these results are doubtful; see the notes after them.", "values": {"sites": {"Zr1": {"Vzz_1e21_V_per_m2": -2.92, "asymmetry": 0.65, "isotope": "91Zr", "quadrupole_coupling_size_MHz": 12.4, "highest_NQR_line_MHz": 3.49}, "Zr2": {"Vzz_1e21_V_per_m2": -2.21, "asymmetry": 0.39, "isotope": "91Zr", "quadrupole_coupling_size_MHz": 9.42, "highest_NQR_line_MHz": 2.75}, "Rh": {"Vzz_1e21_V_per_m2": -0.64, "asymmetry": 0.96}, "Zn1": {"Vzz_1e21_V_per_m2": 1.88, "asymmetry": 0.12, "Vzz_axis": "along b", "isotope": "67Zn", "quadrupole_coupling_size_MHz": 5.53, "highest_NQR_line_MHz": 1.66}, "Zn2": {"Vzz_1e21_V_per_m2": -1.05, "asymmetry": 0.27, "Vzz_axis": "along b", "isotope": "67Zn", "quadrupole_coupling_size_MHz": 3.1, "highest_NQR_line_MHz": 0.918}, "Zn3": {"Vzz_1e21_V_per_m2": 0.25, "asymmetry": 1.0, "isotope": "67Zn", "quadrupole_coupling_size_MHz": 0.74, "highest_NQR_line_MHz": 0.196}}}, "structure": {"cell": {"a": 4.686, "b": 6.609, "c": 14.143}, "sites": [["Zr", "4g", 0, 0.2474, 0], ["Zr", "8l", 0, 0.2512, 0.3344], ["Rh", "2b", 0, 0.5, 0.5], ["Zn", "2c", 0.5, 0.5, 0], ["Zn", "4i", 0, 0, 0.1697], ["Zn", "4j", 0.5, 0, 0.3328]], "relaxed_in": "r²SCAN", "starting_structure": "a calculated one from the Alexandria database"}, "ground_state": {"method": "r²SCAN", "program": "dft", "energy_above_hull_meV_per_atom": 44, "magnetic_order": "none"}, "notes_on_the_results": {"notes": ["At Zr1, Zr2 and Rh, a coarser mesh of k-points may change the gradient by up to a quarter, or by 0.04 × 10²¹ V/m² where it is small.", "Where the asymmetry is near 1, Vzz's sign and axis say little."]}, "run_times": {"this_property": ["r²SCAN single point with electric field gradients, 2 runs (12 atoms): 12 s (960 k-points) and 18 s (432 k-points) on 16 vCPUs."]}}